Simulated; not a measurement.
{"formula": "Ca2MnBr6", "space_group": "P-31m", "property": "relaxed structure and formation energy", "method": {"name": "r²SCAN+U+rVV10 (U = 1.7 eV on Mn)", "program": "dft", "known_error": "On oxides and halides with a U in our tests, it missed measured formation enthalpies by 0.03 eV per atom and volumes by 2% on average. Its competing phases and elements may have used any of our builds. Put on one zero, their energies agreed within 0.13 meV per atom in nine of ten, but about one magnetic run in fifty ended in another state."}, "notes": ["A learned potential took the relaxation's first steps, and DFT finished it. No distortion of lower symmetry was looked for, except any that an order of spins or orbitals brings, so the crystal may be unstable against one.", "The hull is built from a list of measured and predicted phases of these elements, in the same method. Most of those were relaxed by a learned potential and then loosely by DFT, which in a few left the potential's cell as it was.", "The energies of the metals with a U, and of O₂, F₂ and Cl₂, each have a shift that is fitted to measured formation enthalpies.", "The formation energy is relative to fcc Ca, Mn's fitted energy and solid Br₂.", "Our list of phases has no other structure of this formula, so none was compared.", "Its gap is called direct or indirect in the zone of the magnetic cell, which is twice as large as the crystal's primitive cell and folds its bands.", "In our tests on five chlorides and bromides, the gap in r²SCAN with a U was up to 1.5 eV too narrow.", "r²SCAN+U+rVV10 can choose the wrong magnetic order, or give one to a crystal that really has none."], "caution": "Some of these results are doubtful; see the notes after them.", "values": {"formation_energy_eV_per_atom": -1.941, "energy_above_hull_meV_per_atom": 11, "band_gap_eV": 4.33, "gap_is_direct": false, "least_direct_gap_eV": 4.35, "density_g_per_cm3": 3.72, "volume_Å3_per_atom": 30.45, "magnetic_order": "antiferromagnetic", "kind_of_order_is_decided_in_this_method": false, "net_moment_μB_per_formula_unit": 0.0, "dimensions_of_bonding": 2, "is_polar": false, "nearest_neighbours_Å": {"Mn–Br": 2.72, "Ca–Br": 2.88}, "neighbours": {"Ca": "6 Br at 2.88 Å [CaBr₆ octahedron, angles 83 to 94°]", "Mn": "6 Br at 2.72 Å [MnBr₆ octahedron]", "Br": "1 Mn at 2.72 Å and 2 Ca at 2.88 Å"}, "lowest_mixture_of_other_formulas": [{"formula": "CaBr2", "space_group": "R-3m", "share_of_atoms": 0.667, "formation_energy_eV_per_atom": -2.298, "structure_is_from": "Alexandria"}, {"formula": "MnBr2", "space_group": "P-3m1", "share_of_atoms": 0.333, "formation_energy_eV_per_atom": -1.26}], "energy_above_that_mixture_meV_per_atom": 11}, "structure": {"cell": {"a": 7.089, "c": 6.297}, "sites": [["Ca", "2c", "1/3", "2/3", 0], ["Mn", "1a", 0, 0, 0], ["Br", "6k", 0.3153, 0, 0.2464]], "relaxed_in": "r²SCAN+U+rVV10 (U = 1.7 eV on Mn)", "before_relaxation": {"source": "a guess, made by putting other elements into another crystal's structure, and relaxing or resizing it with learned potentials", "space_group": "P-31m", "cell": {"a": 7.189, "c": 7.017}, "sites": [["Ca", "2c", "1/3", "2/3", 0], ["Mn", "1a", 0, 0, 0], ["Br", "6k", 0.3128, 0, 0.2182]]}}, "notes_on_the_results": {"notes": ["The lowest orders that were compared lie within 1 meV per magnetic atom of each other, so in this method the crystal would order only below about 10 K, if at all, unless other pairs of spins couple more strongly.", "Through its 6 Br, Ca shares edges with 3 Ca and 3 Mn. Through its 6 Br, Mn shares edges with 6 Ca.", "The strongest bonds, judged by their lengths, form layers, and the shortest contact between those is Br–Br at 3.90 Å.", "The CaBr₂ in the mixture lies 7 meV per atom below a measured form, which is in space group Pnnm (COD 4031227).", "The magnetic order is undecided, since the lowest states are too close to rank with confidence.", "The gap depends on the order: in r²SCAN+U+rVV10 and on the same k-points, another state, with a net moment of 5.0 μB per formula unit, has a gap that is 0.18 eV narrower.", "Occupations of the d shells' natural orbitals, out of 1 for each spin, with U = 1.7 eV on Mn: Mn, majority 1.00 × 5 and minority 0.10 × 2, 0.02 × 3."]}, "run_times": {"relaxation_and_ground_state": ["The learned potential PET-OMat, first guess at the structure, which DFT may not use (9 atoms): 11 s on 4 vCPUs (AMD EPYC).", "r²SCAN+U+rVV10 single point, 5 runs (spin-polarised): from 12 s (9 atoms, 36 k-points, light settings) to 24 s (18 atoms, 18 k-points, light settings) on 4 vCPUs (Intel Xeon), summing to 83 s.", "r²SCAN+U+rVV10 single point, 5 runs (18 atoms, 32 k-points, spin-polarised, light settings): 5 to 12 s each on 16 vCPUs, summing to 44 s.", "r²SCAN+U+rVV10 relaxation, 4 runs (spin-polarised): from 5 s (9 atoms, 4×4×4 k-mesh, 2 steps) to 13 s (18 atoms, 75 k-points, 2 steps) on 16 vCPUs (Intel Xeon), summing to 41 s.", "r²SCAN+U+rVV10 single point with band energies, 2 runs (18 atoms, 75 k-points, spin-polarised): 18 s (bands at 21 k-points) and 20 s (bands at 25 k-points) on 16 vCPUs (Intel Xeon).", "Together these used 39 vCPU-minutes."]}}